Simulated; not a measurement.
{"material": "VNi₂ on ZnO(10-10)", "family": "contacts to zinc oxide and gallium oxide", "design": {"semiconductor": "ZnO", "face": "(10-10)", "contact": "VNi2"}, "name": "VNi₂ on ZnO(10-10)", "semiconductor": "ZnO", "semiconductor_face": "(10-10)", "contact": "VNi2", "contact_structure": "relaxed from COD 1523674", "contact_space_group": "Immm", "spin": "none, so any magnetic order is left out", "terminating_element": null, "segregated_element": null, "method": "Periodic cells of alternating semiconductor and contact, each with two interfaces and its own orientation of the contact, which takes the strain. The learned potential PET-MAD chose each cell's endings and arrangement. Our DFT code then relaxed all but the semiconductor's middle in r²SCAN (PAW, 480 eV). A barrier joins r²SCAN's Fermi level to the bulk's HSE06 band edges through the electrostatic potential in that middle, with spin–orbit coupling in the valence edge. It and the interface energy are means of the cell's two interfaces. The interface energy is against the bulk semiconductor and the strained contact, whose strain energy is the learned potential's, at the chemical potentials given, which are in the middle of any range that is left free, and against the pure element for any added atoms. That with no reservoir has each cell at the potentials that favour it least, of those that the two crystals allow. A relaxation has settled once its forces are under 0.12 eV/Å and the next step promises under 0.03 eV, or once they are under 0.35 eV/Å and two steps have gained under 0.03 eV.", "check_against_measurements": {"summary": "This method failed its comparison with measurements on such contacts. Against published electron barriers of 28 contacts on ZnO and β-Ga₂O₃, it was 0.57 eV off (root mean square), and 0.28 eV too low on average. The difference between two contacts was 0.75 eV off, which is worse than the 0.25 eV of predicting none, as it makes barriers vary with the metal far more than measured ones do. Compounds and interface energies are unchecked. That comparison came before the search was made to favour stoichiometric faces, and a rerun of most of its cases was still worse than predicting none. The calculated gaps of ZnO and β-Ga₂O₃ are only 2.50 and 4.19 eV, against a measured 3.35 (as quoted in Allen's thesis, University of Canterbury, 2008) and 4.88 (as quoted by Mock et al., Physical Review B 96, 245205, 2017), so hole barriers are probably too low. So these values are this method's, and aren't known to be a real contact's.", "properties": {}}, "notes": ["every interface is clean and at 0 K; the search lets the outer 3 to 4 Å of each crystal mix, which for a reactive metal can take up most or all of the contact, as that may be only 11 Å thick", "the search is short and can miss the lowest arrangement, and the barriers have no image lowering or band bending", "the k-mesh is shifted to leave out the zone's centre, so states at a band's very edge aren't sampled; a negative barrier means that the Fermi level lies in the band, and its size is rough", "VASP supplied the band edges' small steps from the k-mesh to the true extrema, and the spin–orbit shift", "in choosing the cells, any more or less O than a stoichiometric face has was priced at whichever end of the semiconductor's range of chemical potentials favours it least"], "caution": "Some of these results are doubtful; see the notes after them.", "electron_barrier_eV": -0.13, "hole_barrier_eV": 2.63, "hse06_band_gap_eV": 2.5, "interface_energy_J_per_m2": 1.47, "interface_energy_with_no_reservoir_J_per_m2": 1.72, "values_are": "means over the cells", "cells_without_a_result": 0, "barrier_standard_error_eV": 0.16, "barrier_standard_error_is": "from the 0.27 eV by which such a contact's cells usually scatter", "chemical_potentials_against_the_elements_eV": {"Zn": -1.64, "O": -1.64, "V": -0.34, "Ni": -0.17}, "cells": [{"contact_face": "(001)", "contact_strains_percent": [0.7, -5.0], "area_angstrom2": 67.7, "formula": "Ni48O57V30Zn56", "electron_barrier_eV": -0.25, "hole_barrier_eV": 2.75, "interface_energy_J_per_m2": 1.3, "k_mesh": [4, 4, 1], "largest_force_eV_per_angstrom": 0.102, "relaxation_settled": true, "thickest_mixed_layer_angstrom": 1.2, "contact_atoms": 78, "contact_atoms_over_3.6_angstrom_from_the_semiconductors": 43, "structure_from_the_learned_potential": {"lattice_angstrom": [[6.478, 5.226, 0.0], [-6.478, 5.226, 0.0], [1.622, -3.805, 32.863]], "species": ["Ni", "Ni", "Ni", "Ni", "Ni", "Ni", "Ni", "Ni", "Ni", "Ni", "Ni", "Ni", "Ni", "Ni", "Ni", "Ni", "V", "Zn", "V", "V", "V", "Zn", "Zn", "Zn", "O", "O", "V", "O", "O", "O", "O", "Zn", "O", "Zn", "O", "Zn", "Zn", "Zn", "O", "O", "O", "Zn", "Zn", "O", "Zn", "Zn", "O", "Zn", "O", "Zn", "O", "Zn", "O", "Zn", "O", "Zn", "O", "Zn", "O", "Zn", "O", "Zn", "O", "Zn", "O", "Zn", "O", "Zn", "O", "Zn", "O", "Zn", "O", "Zn", "O", "Zn", "O", "Zn", "O", "Zn", "O", "Zn", "O", "Zn", "O", "Zn", "O", "Zn", "O", "Zn", "O", "Zn", "O", "Zn", "O", "Zn", "O", "Zn", "O", "Zn", "O", "Zn", "O", "Zn", "O", "Zn", "O", "Zn", "O", "Zn", "Zn", "Zn", "O", "O", "Zn", "O", "O", "O", "O", "Zn", "Zn", "O", "Zn", "O", "Zn", "Zn", "Zn", "Zn", "Zn", "O", "O", "O", "O", "O", "V", "V", "V", "V", "V", "V", "V", "V", "V", "Ni", "Ni", "Ni", "Ni", "Ni", "Ni", "Ni", "Ni", "Ni", "Ni", "Ni", "Ni", "Ni", "Ni", "Ni", "Ni", "V", "V", "V", "V", "V", "V", "V", "V", "Ni", "Ni", "Ni", "Ni", "Ni", "Ni", "Ni", "Ni", "Ni", "Ni", "Ni", "Ni", "Ni", "Ni", "Ni", "Ni", "V", "V", "V", "V", "V", "V", "V", "V"], "cartesian_positions_angstrom": [[2.476, 2.697, -12.986], [-1.498, 8.718, -12.905], [0.965, 9.302, -12.875], [-3.09, 4.631, -12.837], [1.696, 5.846, -12.816], [0.091, 1.817, -12.808], [4.187, 6.363, -12.773], [-0.739, 5.257, -12.78], [0.083, 7.271, -11.65], [-2.428, 6.709, -11.639], [2.471, 7.819, -11.585], [3.185, 4.461, -11.499], [0.811, 3.903, -11.503], [-1.57, 3.171, -11.461], [1.675, 1.675, -11.058], [0.08, 10.301, -10.986], [-3.94, 4.863, -10.708], [-1.502, 8.567, -10.466], [4.416, 6.281, -10.341], [-1.122, 5.245, -10.379], [1.646, 5.894, -10.344], [2.73, 3.027, -9.491], [0.806, 8.424, -9.521], [0.009, 2.691, -9.503], [-0.616, 0.671, -9.313], [-2.666, 4.93, -9.264], [-3.053, 2.982, -9.252], [0.175, 5.754, -9.167], [3.012, 6.263, -9.025], [0.058, 8.488, -7.601], [3.199, 3.259, -7.581], [6.44, 5.227, -7.493], [-0.01, 3.17, -7.54], [3.214, 5.218, -7.325], [-3.222, 3.197, -7.352], [-3.224, 5.21, -7.327], [-0.005, 5.137, -7.311], [-1.588, 7.874, -6.664], [-4.879, 5.847, -6.596], [4.862, 5.812, -6.494], [-1.612, 5.89, -6.517], [1.622, 2.602, -6.561], [1.556, 7.802, -6.514], [1.59, 5.836, -6.452], [-1.562, 2.547, -6.484], [1.62, 5.196, -4.587], [1.62, 3.219, -4.708], [-1.62, 5.246, -4.627], [-1.612, 3.263, -4.674], [4.861, 5.18, -4.612], [-1.62, 8.434, -4.751], [-4.865, 5.238, -4.654], [1.615, 8.488, -4.683], [0.0, 2.62, -3.74], [0.0, 0.64, -3.74], [-3.239, 2.62, -3.74], [3.239, 5.866, -3.74], [3.239, 2.62, -3.74], [-3.239, 5.866, -3.74], [0.0, 7.846, -3.74], [0.0, 5.866, -3.74], [3.239, 5.233, -1.87], [3.239, 3.253, -1.87], [0.0, 5.233, -1.87], [0.0, 3.253, -1.87], [0.0, 0.008, -1.87], [0.0, 8.479, -1.87], [-3.239, 5.233, -1.87], [-3.239, 3.253, -1.87], [1.619, 2.62, -0.935], [-4.858, 5.866, -0.935], [-1.619, 2.62, -0.935], [4.858, 5.866, -0.935], [-1.619, 7.846, -0.935], [-1.619, 5.866, -0.935], [1.619, 7.846, -0.935], [1.619, 5.866, -0.935], [4.858, 5.233, 0.935], [-1.619, 8.479, 0.935], [1.619, 5.233, 0.935], [1.619, 3.253, 0.935], [-4.858, 5.233, 0.935], [1.619, 8.479, 0.935], [-1.619, 5.233, 0.935], [-1.619, 3.253, 0.935], [3.239, 2.62, 1.87], [-3.239, 5.866, 1.87], [0.0, 2.62, 1.87], [0.0, 0.64, 1.87], [0.0, 7.846, 1.87], [0.0, 5.866, 1.87], [-3.239, 2.62, 1.87], [3.239, 5.866, 1.87], [0.0, 0.008, 3.74], [0.0, 8.479, 3.74], [3.239, 5.233, 3.74], [3.239, 3.253, 3.74], [-3.239, 5.233, 3.74], [-3.239, 3.253, 3.74], [0.0, 5.233, 3.74], [0.0, 3.253, 3.74], [-1.615, 7.863, 4.655], [-1.62, 5.895, 4.617], [1.617, 2.562, 4.62], [-4.88, 5.815, 4.742], [1.628, 7.892, 4.684], [1.621, 5.906, 4.643], [-1.619, 2.612, 4.644], [4.849, 5.857, 4.672], [-1.612, 5.21, 6.415], [4.814, 5.182, 6.483], [1.626, 5.196, 6.438], [1.64, 3.232, 6.502], [-1.58, 3.247, 6.539], [-4.981, 5.234, 6.659], [1.698, 8.471, 6.634], [-1.553, 8.432, 6.61], [-3.24, 5.897, 7.31], [0.004, 5.781, 7.381], [-3.256, 7.872, 7.421], [0.105, 7.754, 7.457], [3.198, 5.811, 7.474], [0.045, 2.625, 7.452], [-0.168, 0.673, 7.528], [3.333, 7.797, 7.494], [-2.754, 5.336, 9.066], [5.291, 5.806, 9.244], [-0.089, 5.095, 9.26], [2.514, 5.503, 9.315], [0.435, 3.072, 9.376], [-2.254, 2.541, 9.399], [3.206, 3.351, 9.422], [0.263, 8.042, 9.529], [-4.759, 5.02, 9.68], [-1.554, 7.737, 9.831], [0.234, 9.611, 10.822], [1.724, 3.342, 10.86], [-0.733, 2.824, 10.898], [0.88, 6.769, 10.96], [3.363, 7.39, 10.988], [4.133, 4.216, 11.085], [-4.002, 5.355, 11.246], [-1.511, 5.881, 11.259], [5.04, 6.082, 12.187], [2.496, 5.4, 12.239], [0.912, 1.513, 12.25], [0.164, 4.64, 12.264], [-3.125, 7.384, 12.269], [-0.742, 7.989, 12.344], [-2.335, 3.979, 12.374], [1.754, 8.59, 12.378], [0.124, 9.977, 13.527], [0.891, 6.643, 13.571], [1.752, 3.409, 13.583], [4.162, 4.132, 13.587], [3.371, 7.247, 13.61], [-0.683, 2.745, 13.611], [-1.518, 6.002, 13.651], [-3.94, 5.398, 13.657], [2.522, 5.35, 14.876], [1.742, 8.624, 14.892], [-0.675, 8.007, 14.866], [4.999, 6.013, 14.878], [-2.335, 4.034, 14.917], [0.935, 1.459, 14.897], [0.093, 4.694, 14.885], [-3.111, 7.361, 14.884], [1.726, 3.406, 16.174], [0.928, 6.666, 16.148], [-1.515, 6.043, 16.158], [4.171, 4.069, 16.167], [3.364, 7.287, 16.178], [0.127, 9.948, 16.17], [-0.697, 2.735, 16.181], [-3.94, 5.393, 16.181], [2.563, 5.348, 17.452], [1.739, 8.624, 17.432], [-0.698, 7.975, 17.446], [4.999, 5.994, 17.479], [-2.324, 4.071, 17.407], [0.914, 1.452, 17.486], [0.111, 4.735, 17.417], [-3.143, 7.345, 17.464], [3.428, 7.335, 18.707], [-4.038, 5.343, 18.739], [0.113, 9.871, 18.805], [-0.655, 2.816, 18.729], [-1.574, 6.019, 18.671], [1.739, 3.443, 18.759], [0.952, 6.684, 18.652], [4.197, 4.031, 18.786]]}, "structure_relaxed_in_r2scan": {"lattice_angstrom": [[6.478, 5.226, 0.0], [-6.478, 5.226, 0.0], [1.626, -3.817, 32.893]], "species": ["Ni", "Ni", "Ni", "Ni", "Ni", "Ni", "Ni", "Ni", "Ni", "Ni", "Ni", "Ni", "Ni", "Ni", "Ni", "Ni", "V", "Zn", "V", "V", "V", "Zn", "Zn", "Zn", "O", "O", "V", "O", "O", "O", "O", "Zn", "O", "Zn", "O", "Zn", "Zn", "Zn", "O", "O", "O", "Zn", "Zn", "O", "Zn", "Zn", "O", "Zn", "O", "Zn", "O", "Zn", "O", "Zn", "O", "Zn", "O", "Zn", "O", "Zn", "O", "Zn", "O", "Zn", "O", "Zn", "O", "Zn", "O", "Zn", "O", "Zn", "O", "Zn", "O", "Zn", "O", "Zn", "O", "Zn", "O", "Zn", "O", "Zn", "O", "Zn", "O", "Zn", "O", "Zn", "O", "Zn", "O", "Zn", "O", "Zn", "O", "Zn", "O", "Zn", "O", "Zn", "O", "Zn", "O", "Zn", "O", "Zn", "O", "Zn", "Zn", "Zn", "O", "O", "Zn", "O", "O", "O", "O", "Zn", "Zn", "O", "Zn", "O", "Zn", "Zn", "Zn", "Zn", "Zn", "O", "O", "O", "O", "O", "V", "V", "V", "V", "V", "V", "V", "V", "V", "Ni", "Ni", "Ni", "Ni", "Ni", "Ni", "Ni", "Ni", "Ni", "Ni", "Ni", "Ni", "Ni", "Ni", "Ni", "Ni", "V", "V", "V", "V", "V", "V", "V", "V", "Ni", "Ni", "Ni", "Ni", "Ni", "Ni", "Ni", "Ni", "Ni", "Ni", "Ni", "Ni", "Ni", "Ni", "Ni", "Ni", "V", "V", "V", "V", "V", "V", "V", "V"], "cartesian_positions_angstrom": [[2.502, 2.711, -12.985], [-1.492, 8.701, -12.908], [0.957, 9.295, -12.857], [-3.097, 4.657, -12.818], [1.691, 5.861, -12.823], [0.09, 1.837, -12.807], [4.203, 6.384, -12.784], [-0.741, 5.243, -12.772], [0.067, 7.261, -11.628], [-2.394, 6.713, -11.617], [2.512, 7.815, -11.61], [3.189, 4.507, -11.502], [0.834, 3.9, -11.507], [-1.541, 3.188, -11.472], [1.694, 1.633, -11.09], [0.05, 10.335, -11.012], [-3.98, 4.826, -10.691], [-1.516, 8.604, -10.47], [4.397, 6.331, -10.338], [-1.129, 5.227, -10.367], [1.684, 5.926, -10.348], [2.723, 3.017, -9.532], [0.773, 8.44, -9.515], [0.05, 2.664, -9.515], [-0.656, 0.687, -9.289], [-2.674, 4.945, -9.278], [-3.037, 2.994, -9.252], [0.196, 5.699, -9.198], [2.994, 6.297, -8.998], [0.061, 8.496, -7.579], [3.195, 3.266, -7.578], [6.435, 5.237, -7.516], [-0.016, 3.181, -7.527], [3.217, 5.218, -7.346], [-3.211, 3.216, -7.341], [-3.23, 5.226, -7.349], [0.002, 5.14, -7.328], [-1.597, 7.88, -6.684], [-4.884, 5.852, -6.592], [4.858, 5.813, -6.483], [-1.611, 5.897, -6.53], [1.621, 2.608, -6.578], [1.57, 7.809, -6.521], [1.59, 5.843, -6.452], [-1.562, 2.545, -6.485], [1.62, 5.196, -4.604], [1.619, 3.22, -4.701], [-1.619, 5.251, -4.651], [-1.612, 3.266, -4.665], [4.862, 5.176, -4.623], [-1.62, 8.433, -4.742], [-4.865, 5.239, -4.674], [1.617, 8.488, -4.673], [0.0, 2.62, -3.74], [0.0, 0.64, -3.74], [-3.239, 2.62, -3.74], [3.239, 5.866, -3.74], [3.239, 2.62, -3.74], [-3.239, 5.866, -3.74], [0.0, 7.846, -3.74], [0.0, 5.866, -3.74], [3.239, 5.233, -1.87], [3.239, 3.253, -1.87], [0.0, 5.233, -1.87], [0.0, 3.253, -1.87], [0.0, 0.008, -1.87], [0.0, 8.479, -1.87], [-3.239, 5.233, -1.87], [-3.239, 3.253, -1.87], [1.619, 2.62, -0.935], [-4.858, 5.866, -0.935], [-1.619, 2.62, -0.935], [4.858, 5.866, -0.935], [-1.619, 7.846, -0.935], [-1.619, 5.866, -0.935], [1.619, 7.846, -0.935], [1.619, 5.866, -0.935], [4.858, 5.233, 0.935], [-1.619, 8.479, 0.935], [1.619, 5.233, 0.935], [1.619, 3.253, 0.935], [-4.858, 5.233, 0.935], [1.619, 8.479, 0.935], [-1.619, 5.233, 0.935], [-1.619, 3.253, 0.935], [3.239, 2.62, 1.87], [-3.239, 5.866, 1.87], [0.0, 2.62, 1.87], [0.0, 0.64, 1.87], [0.0, 7.846, 1.87], [0.0, 5.866, 1.87], [-3.239, 2.62, 1.87], [3.239, 5.866, 1.87], [0.0, 0.008, 3.74], [0.0, 8.479, 3.74], [3.239, 5.233, 3.74], [3.239, 3.253, 3.74], [-3.239, 5.233, 3.74], [-3.239, 3.253, 3.74], [0.0, 5.233, 3.74], [0.0, 3.253, 3.74], [-1.614, 7.862, 4.675], [-1.622, 5.897, 4.602], [1.619, 2.557, 4.632], [-4.88, 5.812, 4.734], [1.629, 7.894, 4.699], [1.622, 5.912, 4.624], [-1.619, 2.611, 4.66], [4.852, 5.858, 4.663], [-1.64, 5.214, 6.411], [4.819, 5.178, 6.485], [1.618, 5.204, 6.428], [1.632, 3.237, 6.496], [-1.589, 3.251, 6.539], [-4.987, 5.238, 6.676], [1.707, 8.479, 6.633], [-1.549, 8.434, 6.611], [-3.251, 5.915, 7.299], [-0.013, 5.789, 7.327], [-3.264, 7.895, 7.44], [0.116, 7.753, 7.468], [3.197, 5.816, 7.436], [0.042, 2.638, 7.466], [-0.177, 0.69, 7.531], [3.336, 7.799, 7.525], [-2.795, 5.411, 9.076], [5.273, 5.814, 9.246], [-0.088, 5.142, 9.218], [2.507, 5.489, 9.279], [0.408, 3.072, 9.387], [-2.263, 2.533, 9.398], [3.197, 3.324, 9.381], [0.289, 8.04, 9.497], [-4.776, 5.043, 9.691], [-1.529, 7.764, 9.826], [0.258, 9.578, 10.808], [1.725, 3.393, 10.835], [-0.745, 2.865, 10.898], [0.877, 6.735, 10.942], [3.346, 7.358, 10.987], [4.157, 4.23, 11.061], [-3.982, 5.341, 11.265], [-1.521, 5.877, 11.273], [5.094, 6.078, 12.168], [2.507, 5.405, 12.255], [0.94, 1.554, 12.257], [0.164, 4.631, 12.291], [-3.133, 7.397, 12.252], [-0.752, 7.983, 12.366], [-2.341, 3.962, 12.396], [1.776, 8.555, 12.376], [0.142, 9.969, 13.533], [0.888, 6.635, 13.591], [1.768, 3.425, 13.604], [4.17, 4.146, 13.587], [3.397, 7.225, 13.621], [-0.67, 2.744, 13.63], [-1.517, 5.994, 13.646], [-3.938, 5.392, 13.658], [2.533, 5.357, 14.908], [1.753, 8.617, 14.907], [-0.673, 8.012, 14.884], [5.015, 6.008, 14.899], [-2.334, 4.029, 14.937], [0.949, 1.467, 14.912], [0.096, 4.69, 14.908], [-3.1, 7.366, 14.886], [1.734, 3.41, 16.196], [0.93, 6.665, 16.17], [-1.51, 6.043, 16.173], [4.179, 4.07, 16.193], [3.377, 7.284, 16.203], [0.139, 9.95, 16.185], [-0.684, 2.736, 16.196], [-3.933, 5.39, 16.198], [2.567, 5.364, 17.482], [1.752, 8.615, 17.456], [-0.685, 7.971, 17.463], [5.005, 6.004, 17.502], [-2.315, 4.064, 17.425], [0.918, 1.447, 17.501], [0.117, 4.735, 17.441], [-3.14, 7.339, 17.471], [3.433, 7.332, 18.764], [-4.023, 5.347, 18.757], [0.121, 9.876, 18.825], [-0.648, 2.813, 18.751], [-1.575, 6.016, 18.682], [1.752, 3.433, 18.781], [0.953, 6.688, 18.693], [4.203, 4.029, 18.787]]}}, {"contact_face": "(013)", "contact_strains_percent": [4.5, -0.4], "area_angstrom2": 67.7, "formula": "Ni54O64V29Zn64", "electron_barrier_eV": 0.0, "hole_barrier_eV": 2.5, "interface_energy_J_per_m2": 1.55, "rough_electron_barriers_at_the_semiconductors_upper_and_lower_faces_from_the_field_in_its_middle_eV": [0.29, -0.28], "k_mesh": [6, 2, 1], "largest_force_eV_per_angstrom": 0.037, "relaxation_settled": true, "thickest_mixed_layer_angstrom": 0.6, "contact_atoms": 83, "contact_atoms_over_3.6_angstrom_from_the_semiconductors": 45, "structure_from_the_learned_potential": {"lattice_angstrom": [[0.0, 5.226, 0.0], [-12.955, 0.0, 0.0], [4.004, -0.256, 36.857]], "species": ["Ni", "Ni", "V", "Ni", "V", "Ni", "Ni", "Ni", "Ni", "V", "Ni", "V", "V", "Ni", "Ni", "Ni", "Ni", "Ni", "Ni", "Ni", "V", "Ni", "V", "V", "O", "O", "O", "Zn", "Zn", "V", "Zn", "Zn", "O", "Zn", "O", "O", "Zn", "O", "Zn", "O", "Zn", "O", "O", "Zn", "O", "Zn", "Zn", "Zn", "O", "Zn", "O", "Zn", "O", "O", "Zn", "O", "Zn", "O", "O", "O", "O", "Zn", "Zn", "Zn", "Zn", "Zn", "O", "Zn", "O", "Zn", "O", "Zn", "O", "Zn", "O", "Zn", "O", "Zn", "O", "Zn", "O", "Zn", "O", "Zn", "O", "Zn", "O", "Zn", "O", "Zn", "O", "Zn", "O", "Zn", "O", "Zn", "O", "Zn", "O", "Zn", "O", "Zn", "O", "Zn", "O", "Zn", "O", "Zn", "O", "Zn", "O", "Zn", "O", "Zn", "O", "Zn", "O", "Zn", "O", "Zn", "O", "Zn", "O", "Zn", "O", "Zn", "O", "Zn", "O", "Zn", "Zn", "Zn", "O", "O", "O", "O", "Zn", "O", "O", "Zn", "O", "O", "Zn", "Zn", "Zn", "Zn", "Zn", "O", "O", "O", "O", "Zn", "V", "V", "Zn", "V", "V", "Ni", "Ni", "Ni", "Ni", "Ni", "Ni", "Ni", "Ni", "Ni", "Ni", "Ni", "Ni", "Ni", "Ni", "V", "V", "V", "V", "Ni", "Ni", "Ni", "Ni", "V", "V", "V", "V", "Ni", "Ni", "Ni", "Ni", "Ni", "Ni", "Ni", "Ni", "V", "V", "V", "V", "Ni", "Ni", "Ni", "Ni", "Ni", "Ni", "Ni", "Ni", "V", "V", "V", "V", "Ni", "Ni", "Ni", "Ni"], "cartesian_positions_angstrom": [[-8.008, 1.289, -16.113], [-5.833, 2.618, -16.098], [-10.2, 5.25, -16.092], [-8.045, 3.983, -16.074], [-10.205, 2.648, -16.084], [-12.401, 3.908, -16.052], [-1.575, 5.23, -16.01], [-5.904, 5.229, -16.037], [-12.398, 1.292, -16.027], [-3.721, 1.292, -16.015], [-1.571, 2.61, -15.974], [-3.724, 3.94, -15.98], [-7.301, 2.689, -14.243], [-9.474, 1.397, -14.184], [-11.609, 5.165, -14.145], [-11.63, 2.571, -14.1], [-5.209, 3.968, -14.039], [-5.236, 1.25, -14.076], [-3.106, 2.59, -14.031], [-9.491, 3.944, -14.051], [-0.838, 3.956, -13.982], [-3.039, 5.222, -13.926], [-0.867, 1.296, -13.929], [-7.423, 0.139, -13.632], [-0.162, 2.635, -12.736], [-6.867, 3.738, -12.71], [-1.471, 5.234, -12.582], [-10.746, 1.044, -12.258], [-4.635, 2.455, -12.126], [-8.224, 2.415, -12.124], [-10.876, 3.674, -12.067], [-2.111, 2.752, -11.933], [-7.939, 0.687, -11.858], [-1.572, 5.223, -10.459], [-4.877, 3.162, -10.324], [-8.112, 3.148, -10.308], [-4.854, 5.119, -10.33], [-1.674, 3.255, -10.176], [-11.316, 0.1, -10.131], [-11.316, 3.328, -10.152], [-8.097, 5.104, -10.074], [-3.22, 0.577, -9.496], [-0.069, 0.645, -9.379], [-12.956, 2.628, -9.36], [-6.403, 0.539, -9.343], [-6.466, 2.516, -9.338], [-3.283, 2.548, -9.273], [-9.745, 2.567, -9.265], [-9.657, 0.6, -9.181], [-3.223, 5.211, -7.531], [-6.478, 3.191, -7.511], [-0.03, 5.217, -7.472], [-0.012, 3.238, -7.486], [-3.26, 3.232, -7.474], [-6.447, 5.171, -7.425], [-9.704, 3.21, -7.426], [-9.713, 5.179, -7.318], [-4.823, 0.61, -6.568], [-1.647, 0.63, -6.569], [-11.373, 0.62, -6.536], [-8.049, 0.597, -6.515], [-1.622, 2.613, -6.531], [-11.361, 2.603, -6.523], [-8.079, 2.574, -6.512], [-4.865, 2.588, -6.516], [-4.853, 0.007, -4.66], [-4.862, 3.25, -4.684], [-1.621, 0.011, -4.668], [-1.621, 3.254, -4.685], [-11.342, 0.0, -4.644], [-11.336, 3.248, -4.677], [-8.093, -0.011, -4.625], [-8.094, 3.24, -4.676], [-6.478, 2.62, -3.74], [-6.478, 0.64, -3.74], [-3.239, 2.62, -3.74], [-3.239, 0.64, -3.74], [0.0, 2.62, -3.74], [0.0, 0.64, -3.74], [-9.716, 2.62, -3.74], [-9.716, 0.64, -3.74], [-3.239, 0.008, -1.87], [-3.239, 3.253, -1.87], [0.0, 0.008, -1.87], [0.0, 3.253, -1.87], [-9.716, 0.008, -1.87], [-9.716, 3.253, -1.87], [-6.478, 0.008, -1.87], [-6.478, 3.253, -1.87], [-4.858, 2.62, -0.935], [-4.858, 0.64, -0.935], [-1.619, 2.62, -0.935], [-1.619, 0.64, -0.935], [-11.336, 2.62, -0.935], [-11.336, 0.64, -0.935], [-8.097, 2.62, -0.935], [-8.097, 0.64, -0.935], [-1.619, 0.008, 0.935], [-1.619, 3.253, 0.935], [-11.336, 0.008, 0.935], [-11.336, 3.253, 0.935], [-8.097, 0.008, 0.935], [-8.097, 3.253, 0.935], [-4.858, 0.008, 0.935], [-4.858, 3.253, 0.935], [-3.239, 2.62, 1.87], [-3.239, 0.64, 1.87], [0.0, 2.62, 1.87], [0.0, 0.64, 1.87], [-9.716, 2.62, 1.87], [-9.716, 0.64, 1.87], [-6.478, 2.62, 1.87], [-6.478, 0.64, 1.87], [0.0, 0.008, 3.74], [0.0, 3.253, 3.74], [-9.716, 0.008, 3.74], [-9.716, 3.253, 3.74], [-6.478, 0.008, 3.74], [-6.478, 3.253, 3.74], [-3.239, 0.008, 3.74], [-3.239, 3.253, 3.74], [-1.61, 2.595, 4.674], [-1.64, 0.614, 4.712], [-11.33, 2.621, 4.679], [-11.33, 0.651, 4.611], [-8.111, 2.635, 4.704], [-8.076, 0.648, 4.687], [-4.862, 2.65, 4.643], [-4.859, 0.696, 4.546], [-4.852, 5.174, 6.278], [-11.403, 5.2, 6.445], [-7.982, 5.268, 6.557], [-1.642, 3.216, 6.602], [-4.876, 3.248, 6.572], [-11.324, 3.217, 6.592], [-8.121, 3.27, 6.624], [-1.632, 5.204, 6.649], [-9.716, 0.676, 7.27], [-12.936, 0.586, 7.349], [-3.243, 2.533, 7.376], [-3.379, 0.614, 7.416], [-6.31, 0.71, 7.39], [-12.946, 2.483, 7.416], [-6.513, 2.666, 7.537], [-9.741, 2.608, 7.63], [-4.863, 0.442, 8.764], [-9.819, 4.901, 8.857], [-6.718, 3.542, 9.423], [-0.206, 2.459, 9.475], [-8.058, 1.016, 9.556], [-1.558, 4.987, 9.565], [-3.262, 4.959, 10.593], [-0.939, 1.135, 10.608], [-7.384, 4.915, 10.653], [-11.606, 5.002, 10.651], [-7.378, 2.312, 10.719], [-0.938, 3.672, 10.694], [-5.233, 3.636, 10.702], [-11.669, 2.392, 10.713], [-9.567, 3.598, 10.774], [-3.142, 2.369, 10.768], [-9.582, 1.109, 10.833], [-5.232, 1.083, 10.925], [-2.378, 1.048, 12.666], [-0.215, 4.996, 12.66], [-2.37, 3.683, 12.688], [-8.838, 4.957, 12.728], [-8.826, 2.394, 12.761], [-0.225, 2.366, 12.725], [-6.701, 3.675, 12.759], [-6.738, 1.049, 12.77], [-10.99, 1.102, 12.791], [-10.984, 3.647, 12.795], [-4.529, 2.4, 12.781], [-4.592, 4.967, 12.819], [-6.015, 2.363, 14.764], [-12.495, 3.681, 14.738], [-6.013, 4.978, 14.773], [-12.495, 1.055, 14.75], [-1.693, 2.363, 14.729], [-8.173, 3.678, 14.77], [-1.685, 4.984, 14.711], [-8.185, 1.056, 14.777], [-10.333, 2.371, 14.788], [-3.842, 3.673, 14.766], [-10.329, 4.98, 14.78], [-3.844, 1.063, 14.756], [-3.191, 2.366, 16.771], [-9.677, 3.674, 16.803], [-3.19, 4.98, 16.761], [-9.681, 1.058, 16.801], [-11.842, 2.369, 16.792], [-5.36, 3.67, 16.776], [-11.842, 4.977, 16.791], [-5.358, 1.066, 16.773], [-7.528, 2.366, 16.778], [-1.042, 3.673, 16.758], [-7.525, 4.982, 16.78], [-1.039, 1.057, 16.762], [-0.366, 2.366, 18.788], [-6.877, 3.673, 18.782], [-0.379, 4.971, 18.801], [-6.874, 1.067, 18.789], [-9.039, 2.358, 18.814], [-2.537, 3.676, 18.774], [-9.04, 4.976, 18.812], [-2.53, 1.053, 18.775], [-4.696, 2.375, 18.785], [-11.18, 3.665, 18.826], [-4.714, 4.978, 18.752], [-11.184, 1.059, 18.822]]}, "structure_relaxed_in_r2scan": {"lattice_angstrom": [[0.0, 5.226, 0.0], [-12.955, 0.0, 0.0], [3.933, -0.256, 36.892]], "species": ["Ni", "Ni", "V", "Ni", "V", "Ni", "Ni", "Ni", "Ni", "V", "Ni", "V", "V", "Ni", "Ni", "Ni", "Ni", "Ni", "Ni", "Ni", "V", "Ni", "V", "V", "O", "O", "O", "Zn", "Zn", "V", "Zn", "Zn", "O", "Zn", "O", "O", "Zn", "O", "Zn", "O", "Zn", "O", "O", "Zn", "O", "Zn", "Zn", "Zn", "O", "Zn", "O", "Zn", "O", "O", "Zn", "O", "Zn", "O", "O", "O", "O", "Zn", "Zn", "Zn", "Zn", "Zn", "O", "Zn", "O", "Zn", "O", "Zn", "O", "Zn", "O", "Zn", "O", "Zn", "O", "Zn", "O", "Zn", "O", "Zn", "O", "Zn", "O", "Zn", "O", "Zn", "O", "Zn", "O", "Zn", "O", "Zn", "O", "Zn", "O", "Zn", "O", "Zn", "O", "Zn", "O", "Zn", "O", "Zn", "O", "Zn", "O", "Zn", "O", "Zn", "O", "Zn", "O", "Zn", "O", "Zn", "O", "Zn", "O", "Zn", "O", "Zn", "O", "Zn", "O", "Zn", "Zn", "Zn", "O", "O", "O", "O", "Zn", "O", "O", "Zn", "O", "O", "Zn", "Zn", "Zn", "Zn", "Zn", "O", "O", "O", "O", "Zn", "V", "V", "Zn", "V", "V", "Ni", "Ni", "Ni", "Ni", "Ni", "Ni", "Ni", "Ni", "Ni", "Ni", "Ni", "Ni", "Ni", "Ni", "V", "V", "V", "V", "Ni", "Ni", "Ni", "Ni", "V", "V", "V", "V", "Ni", "Ni", "Ni", "Ni", "Ni", "Ni", "Ni", "Ni", "V", "V", "V", "V", "Ni", "Ni", "Ni", "Ni", "Ni", "Ni", "Ni", "Ni", "V", "V", "V", "V", "Ni", "Ni", "Ni", "Ni"], "cartesian_positions_angstrom": [[-7.97, 1.289, -16.101], [-5.81, 2.608, -16.139], [-10.157, 5.25, -16.116], [-8.041, 3.968, -16.097], [-10.193, 2.644, -16.115], [-12.366, 3.914, -16.076], [-1.553, 5.228, -16.04], [-5.886, 5.216, -16.076], [-12.362, 1.285, -16.049], [-3.7, 1.294, -16.055], [-1.543, 2.614, -16.003], [-3.699, 3.938, -16.02], [-7.283, 2.721, -14.276], [-9.5, 1.398, -14.208], [-11.595, 5.157, -14.154], [-11.676, 2.579, -14.086], [-5.192, 3.951, -14.1], [-5.26, 1.247, -14.116], [-3.125, 2.591, -14.06], [-9.498, 3.925, -14.043], [-0.852, 3.981, -14.002], [-3.014, 5.235, -13.993], [-0.886, 1.289, -13.957], [-7.462, 0.158, -13.607], [-0.212, 2.635, -12.742], [-6.921, 3.739, -12.694], [-1.404, 5.245, -12.552], [-10.759, 1.069, -12.28], [-4.635, 2.488, -12.181], [-8.253, 2.477, -12.157], [-10.869, 3.696, -12.059], [-2.126, 2.785, -11.959], [-7.832, 0.762, -11.841], [-1.55, 5.244, -10.49], [-4.895, 3.156, -10.342], [-8.131, 3.176, -10.282], [-4.853, 5.095, -10.234], [-1.684, 3.278, -10.188], [-11.322, 0.156, -10.145], [-11.326, 3.384, -10.128], [-8.106, 5.125, -10.11], [-3.212, 0.584, -9.492], [-0.083, 0.673, -9.353], [-12.96, 2.652, -9.375], [-6.412, 0.557, -9.323], [-6.498, 2.53, -9.356], [-3.287, 2.556, -9.301], [-9.76, 2.593, -9.271], [-9.646, 0.63, -9.172], [-3.215, 5.211, -7.54], [-6.479, 3.197, -7.505], [-0.03, 5.223, -7.485], [-0.018, 3.248, -7.476], [-3.266, 3.232, -7.483], [-6.456, 5.176, -7.425], [-9.71, 3.223, -7.409], [-9.717, 5.191, -7.337], [-4.82, 0.608, -6.566], [-1.649, 0.633, -6.559], [-11.377, 0.628, -6.528], [-8.053, 0.606, -6.503], [-1.627, 2.614, -6.542], [-11.367, 2.609, -6.53], [-8.085, 2.58, -6.518], [-4.868, 2.587, -6.527], [-4.852, 0.006, -4.67], [-4.862, 3.248, -4.683], [-1.621, 0.009, -4.675], [-1.623, 3.252, -4.682], [-11.343, 0.001, -4.653], [-11.337, 3.249, -4.669], [-8.094, -0.011, -4.631], [-8.093, 3.241, -4.669], [-6.478, 2.62, -3.74], [-6.478, 0.64, -3.74], [-3.239, 2.62, -3.74], [-3.239, 0.64, -3.74], [0.0, 2.62, -3.74], [0.0, 0.64, -3.74], [-9.716, 2.62, -3.74], [-9.716, 0.64, -3.74], [-3.239, 0.008, -1.87], [-3.239, 3.253, -1.87], [0.0, 0.008, -1.87], [0.0, 3.253, -1.87], [-9.716, 0.008, -1.87], [-9.716, 3.253, -1.87], [-6.478, 0.008, -1.87], [-6.478, 3.253, -1.87], [-4.858, 2.62, -0.935], [-4.858, 0.64, -0.935], [-1.619, 2.62, -0.935], [-1.619, 0.64, -0.935], [-11.336, 2.62, -0.935], [-11.336, 0.64, -0.935], [-8.097, 2.62, -0.935], [-8.097, 0.64, -0.935], [-1.619, 0.008, 0.935], [-1.619, 3.253, 0.935], [-11.336, 0.008, 0.935], [-11.336, 3.253, 0.935], [-8.097, 0.008, 0.935], [-8.097, 3.253, 0.935], [-4.858, 0.008, 0.935], [-4.858, 3.253, 0.935], [-3.239, 2.62, 1.87], [-3.239, 0.64, 1.87], [0.0, 2.62, 1.87], [0.0, 0.64, 1.87], [-9.716, 2.62, 1.87], [-9.716, 0.64, 1.87], [-6.478, 2.62, 1.87], [-6.478, 0.64, 1.87], [0.0, 0.008, 3.74], [0.0, 3.253, 3.74], [-9.716, 0.008, 3.74], [-9.716, 3.253, 3.74], [-6.478, 0.008, 3.74], [-6.478, 3.253, 3.74], [-3.239, 0.008, 3.74], [-3.239, 3.253, 3.74], [-1.611, 2.6, 4.693], [-1.641, 0.623, 4.691], [-11.33, 2.623, 4.694], [-11.328, 0.658, 4.595], [-8.111, 2.638, 4.715], [-8.075, 0.654, 4.676], [-4.862, 2.65, 4.66], [-4.859, 0.701, 4.53], [-4.844, 5.183, 6.269], [-11.371, 5.224, 6.45], [-7.968, 5.295, 6.568], [-1.65, 3.236, 6.606], [-4.867, 3.263, 6.571], [-11.316, 3.244, 6.585], [-8.102, 3.3, 6.605], [-1.631, 5.224, 6.65], [-9.697, 0.722, 7.275], [-12.928, 0.623, 7.299], [-3.248, 2.569, 7.431], [-3.37, 0.638, 7.393], [-6.283, 0.731, 7.386], [-12.94, 2.514, 7.413], [-6.508, 2.684, 7.545], [-9.724, 2.65, 7.637], [-4.823, 0.502, 8.772], [-9.789, 4.91, 8.853], [-6.712, 3.536, 9.416], [-0.205, 2.454, 9.468], [-8.024, 1.021, 9.562], [-1.49, 4.966, 9.565], [-3.225, 4.933, 10.613], [-0.914, 1.131, 10.564], [-7.362, 4.899, 10.64], [-11.563, 5.018, 10.659], [-7.362, 2.31, 10.738], [-0.877, 3.673, 10.706], [-5.225, 3.624, 10.701], [-11.667, 2.382, 10.765], [-9.556, 3.599, 10.755], [-3.104, 2.35, 10.752], [-9.532, 1.083, 10.85], [-5.195, 1.055, 10.939], [-2.382, 1.043, 12.668], [-0.21, 4.998, 12.689], [-2.368, 3.663, 12.689], [-8.843, 4.923, 12.746], [-8.834, 2.398, 12.769], [-0.248, 2.352, 12.718], [-6.696, 3.666, 12.757], [-6.759, 1.027, 12.772], [-10.987, 1.101, 12.822], [-11.006, 3.653, 12.82], [-4.537, 2.38, 12.782], [-4.589, 4.951, 12.837], [-6.024, 2.35, 14.766], [-12.506, 3.673, 14.747], [-6.019, 4.976, 14.779], [-12.497, 1.053, 14.765], [-1.702, 2.353, 14.736], [-8.175, 3.672, 14.783], [-1.703, 4.973, 14.733], [-8.202, 1.05, 14.789], [-10.342, 2.37, 14.809], [-3.867, 3.662, 14.771], [-10.34, 4.974, 14.796], [-3.856, 1.053, 14.756], [-3.215, 2.358, 16.774], [-9.688, 3.673, 16.819], [-3.208, 4.974, 16.765], [-9.697, 1.053, 16.818], [-11.862, 2.363, 16.804], [-5.382, 3.666, 16.786], [-11.862, 4.972, 16.802], [-5.378, 1.059, 16.78], [-7.55, 2.36, 16.787], [-1.067, 3.668, 16.767], [-7.547, 4.98, 16.789], [-1.067, 1.05, 16.771], [-0.397, 2.362, 18.786], [-6.903, 3.675, 18.788], [-0.408, 4.967, 18.806], [-6.9, 1.062, 18.798], [-9.061, 2.356, 18.826], [-2.572, 3.67, 18.775], [-9.068, 4.974, 18.833], [-2.566, 1.048, 18.78], [-4.736, 2.368, 18.799], [-11.21, 3.663, 18.837], [-4.744, 4.983, 18.767], [-11.218, 1.058, 18.838]]}}, {"contact_face": "(101)", "contact_strains_percent": [2.5, -5.9], "area_angstrom2": 67.7, "formula": "Ni50O72V31Zn72", "electron_barrier_eV": -0.15, "hole_barrier_eV": 2.65, "interface_energy_J_per_m2": 1.56, "k_mesh": [4, 4, 1], "largest_force_eV_per_angstrom": 0.11, "relaxation_settled": true, "thickest_mixed_layer_angstrom": 1.2, "contact_atoms": 81, "contact_atoms_over_3.6_angstrom_from_the_semiconductors": 50, "structure_from_the_learned_potential": {"lattice_angstrom": [[6.478, 0.0, 0.0], [0.0, 10.451, 0.0], [0.797, 5.167, 39.288]], "species": ["Ni", "Ni", "Ni", "Ni", "Ni", "V", "V", "V", "V", "V", "Ni", "Ni", "Ni", "Ni", "Ni", "Ni", "Ni", "Ni", "Ni", "Ni", "V", "V", "V", "V", "Zn", "Zn", "Zn", "O", "O", "O", "Zn", "O", "O", "O", "O", "Zn", "Zn", "O", "Zn", "Zn", "Zn", "Zn", "O", "O", "O", "O", "Zn", "Zn", "O", "O", "O", "O", "Zn", "Zn", "Zn", "Zn", "O", "O", "O", "O", "Zn", "Zn", "Zn", "Zn", "Zn", "O", "Zn", "O", "Zn", "O", "Zn", "O", "Zn", "O", "Zn", "O", "Zn", "O", "Zn", "O", "Zn", "O", "Zn", "O", "Zn", "O", "Zn", "O", "Zn", "O", "Zn", "O", "Zn", "O", "Zn", "O", "Zn", "O", "Zn", "O", "Zn", "O", "Zn", "O", "Zn", "O", "Zn", "O", "Zn", "O", "Zn", "O", "Zn", "O", "Zn", "O", "Zn", "O", "Zn", "O", "Zn", "O", "Zn", "O", "Zn", "O", "Zn", "O", "Zn", "Zn", "Zn", "Zn", "O", "O", "O", "O", "Zn", "Zn", "O", "O", "Zn", "O", "Zn", "O", "Zn", "O", "Zn", "O", "Zn", "Zn", "O", "O", "Zn", "O", "Zn", "Zn", "O", "O", "Zn", "O", "O", "V", "Zn", "O", "O", "Zn", "O", "Zn", "Zn", "V", "V", "V", "V", "V", "V", "Ni", "Ni", "Ni", "Ni", "Ni", "Ni", "Ni", "Ni", "Ni", "Ni", "V", "V", "V", "V", "V", "Ni", "Ni", "Ni", "Ni", "Ni", "Ni", "Ni", "Ni", "Ni", "Ni", "V", "V", "V", "V", "V", "Ni", "Ni", "Ni", "Ni", "Ni", "Ni", "Ni", "Ni", "Ni", "Ni", "V", "V", "V", "V", "V", "Ni", "Ni", "Ni", "Ni", "Ni"], "cartesian_positions_angstrom": [[1.624, 0.876, -16.636], [4.088, 9.088, -16.554], [0.034, 7.313, -16.516], [2.735, 5.085, -16.517], [5.477, 3.071, -16.529], [3.14, 2.717, -15.908], [4.192, 6.848, -15.64], [0.347, 4.959, -15.59], [5.881, 1.023, -15.507], [1.507, 9.055, -15.387], [3.49, 0.301, -15.086], [1.872, 6.697, -14.902], [4.527, 4.58, -14.863], [5.617, 9.349, -14.66], [1.647, 1.642, -14.419], [6.083, 7.16, -14.147], [2.21, 4.17, -14.226], [6.342, 3.131, -13.996], [3.39, 8.434, -13.997], [3.989, 2.271, -13.826], [3.543, 5.943, -13.139], [6.09, 0.663, -13.118], [0.229, 5.402, -12.983], [2.985, 0.182, -12.897], [1.45, 8.054, -12.578], [5.06, 8.295, -12.265], [1.728, 2.805, -12.274], [1.857, 5.745, -12.114], [1.302, 0.479, -12.124], [5.014, 5.475, -12.028], [5.074, 3.218, -12.018], [4.593, 0.292, -11.994], [1.593, 8.383, -10.493], [1.642, 3.163, -10.345], [4.888, 8.389, -10.314], [1.673, 5.139, -10.193], [1.523, 10.324, -10.193], [4.87, 3.236, -10.125], [4.795, 10.349, -10.04], [4.889, 5.224, -10.01], [3.19, 7.816, -9.445], [0.053, 7.79, -9.383], [3.132, 0.566, -9.314], [0.09, 5.815, -9.295], [3.234, 5.843, -9.291], [6.435, 0.586, -9.297], [3.22, 2.539, -9.314], [0.052, 2.556, -9.305], [3.231, 8.429, -7.562], [0.01, 8.434, -7.529], [3.23, 3.213, -7.481], [0.017, 3.212, -7.47], [3.207, 10.399, -7.403], [3.239, 5.192, -7.396], [0.026, 5.188, -7.389], [6.464, 10.405, -7.392], [4.833, 0.609, -6.541], [4.87, 5.843, -6.542], [1.601, 0.609, -6.519], [1.633, 5.849, -6.514], [4.851, 7.824, -6.57], [1.628, 7.824, -6.549], [4.859, 2.593, -6.531], [1.627, 2.586, -6.506], [4.857, -0.007, -4.642], [4.857, 8.464, -4.712], [4.858, 5.228, -4.645], [4.858, 3.247, -4.688], [1.619, -0.009, -4.629], [1.621, 8.466, -4.699], [1.62, 5.226, -4.631], [1.62, 3.249, -4.673], [3.239, 7.846, -3.74], [3.239, 5.866, -3.74], [3.239, 2.62, -3.74], [3.239, 0.64, -3.74], [6.478, 7.846, -3.74], [6.478, 5.866, -3.74], [6.478, 2.62, -3.74], [6.478, 0.64, -3.74], [6.478, 0.008, -1.87], [6.478, 8.479, -1.87], [6.478, 5.233, -1.87], [6.478, 3.253, -1.87], [3.239, 0.008, -1.87], [3.239, 8.479, -1.87], [3.239, 5.233, -1.87], [3.239, 3.253, -1.87], [4.858, 7.846, -0.935], [4.858, 5.866, -0.935], [4.858, 2.62, -0.935], [4.858, 0.64, -0.935], [1.619, 7.846, -0.935], [1.619, 5.866, -0.935], [1.619, 2.62, -0.935], [1.619, 0.64, -0.935], [1.619, 0.008, 0.935], [1.619, 8.479, 0.935], [1.619, 5.233, 0.935], [1.619, 3.253, 0.935], [4.858, 0.008, 0.935], [4.858, 8.479, 0.935], [4.858, 5.233, 0.935], [4.858, 3.253, 0.935], [6.478, 7.846, 1.87], [6.478, 5.866, 1.87], [6.478, 2.62, 1.87], [6.478, 0.64, 1.87], [3.239, 7.846, 1.87], [3.239, 5.866, 1.87], [3.239, 2.62, 1.87], [3.239, 0.64, 1.87], [3.239, 0.008, 3.74], [3.239, 8.479, 3.74], [3.239, 5.233, 3.74], [3.239, 3.253, 3.74], [6.478, 0.008, 3.74], [6.478, 8.479, 3.74], [6.478, 5.233, 3.74], [6.478, 3.253, 3.74], [1.618, 7.848, 4.654], [1.621, 5.87, 4.678], [1.619, 2.608, 4.623], [1.617, 0.631, 4.684], [4.859, 7.844, 4.654], [4.863, 5.861, 4.689], [4.857, 2.607, 4.64], [4.859, 0.628, 4.7], [1.596, 10.416, 6.513], [1.644, 5.227, 6.512], [4.908, 5.202, 6.523], [4.852, 10.435, 6.55], [1.591, 3.249, 6.502], [4.835, 3.221, 6.539], [4.866, 8.455, 6.555], [1.608, 8.439, 6.567], [6.475, 2.555, 7.379], [3.187, 2.573, 7.378], [3.281, 5.841, 7.462], [3.206, 0.6, 7.475], [3.246, 7.823, 7.446], [0.038, 5.842, 7.51], [6.465, 7.824, 7.482], [0.006, 0.58, 7.522], [3.31, 5.17, 9.263], [6.42, 3.217, 9.26], [3.105, 10.393, 9.308], [3.09, 3.217, 9.284], [0.208, 5.182, 9.322], [0.041, 10.387, 9.382], [3.25, 8.417, 9.358], [6.428, 8.394, 9.426], [4.758, 2.485, 9.924], [4.797, 0.542, 10.13], [1.625, 7.823, 10.258], [1.499, 2.636, 10.285], [1.794, 5.85, 10.318], [4.987, 5.696, 10.327], [4.826, 7.754, 10.332], [1.602, 0.675, 10.396], [4.389, 3.006, 11.873], [5.283, 4.766, 11.921], [4.654, 0.188, 11.999], [0.458, 3.69, 11.997], [1.524, 8.655, 12.089], [2.594, 5.472, 12.151], [4.176, 7.718, 12.231], [1.656, 0.516, 12.436], [0.625, 6.965, 13.021], [5.891, 2.384, 13.022], [2.906, 8.51, 13.217], [3.494, 2.696, 13.514], [4.73, 6.38, 13.573], [0.859, 4.399, 13.775], [6.115, 10.376, 14.069], [3.646, 0.298, 14.136], [1.298, 1.87, 14.514], [2.423, 6.248, 14.528], [4.953, 4.176, 14.607], [6.124, 8.208, 14.781], [1.607, 9.955, 15.257], [5.24, 1.831, 15.343], [3.787, 8.274, 15.408], [2.646, 3.893, 15.377], [0.036, 5.939, 15.45], [1.556, 7.804, 16.176], [0.32, 3.591, 16.12], [2.981, 1.565, 16.176], [4.188, 5.863, 16.19], [5.421, 9.969, 16.263], [0.614, 1.252, 16.926], [1.868, 5.522, 17.022], [4.428, 3.482, 17.01], [5.682, 7.616, 17.099], [3.077, 9.776, 17.183], [2.091, 3.172, 17.807], [4.657, 1.175, 17.87], [3.346, 7.425, 17.88], [6.01, 5.277, 17.827], [0.762, 9.441, 17.87], [4.9, 9.288, 18.7], [1.05, 7.168, 18.674], [6.244, 2.978, 18.551], [2.297, 0.926, 18.741], [3.682, 5.114, 18.635], [-0.032, 0.699, 19.481], [2.56, 9.074, 19.547], [1.369, 4.869, 19.471], [3.838, 2.822, 19.496], [5.224, 6.942, 19.472], [1.451, 2.598, 20.329], [4.073, 0.511, 20.347], [2.912, 6.724, 20.308], [5.493, 4.583, 20.237], [0.25, 8.844, 20.313], [4.412, 8.609, 21.088], [0.585, 6.54, 21.108], [5.604, 2.325, 21.084], [1.734, 0.28, 21.199], [3.115, 4.399, 21.171], [5.882, 0.072, 21.956], [2.064, 8.411, 21.942], [0.731, 4.344, 22.047], [3.208, 2.165, 22.024], [4.833, 6.234, 21.883]]}, "structure_relaxed_in_r2scan": {"lattice_angstrom": [[6.478, 0.0, 0.0], [0.0, 10.451, 0.0], [0.763, 5.089, 39.352]], "species": ["Ni", "Ni", "Ni", "Ni", "Ni", "V", "V", "V", "V", "V", "Ni", "Ni", "Ni", "Ni", "Ni", "Ni", "Ni", "Ni", "Ni", "Ni", "V", "V", "V", "V", "Zn", "Zn", "Zn", "O", "O", "O", "Zn", "O", "O", "O", "O", "Zn", "Zn", "O", "Zn", "Zn", "Zn", "Zn", "O", "O", "O", "O", "Zn", "Zn", "O", "O", "O", "O", "Zn", "Zn", "Zn", "Zn", "O", "O", "O", "O", "Zn", "Zn", "Zn", "Zn", "Zn", "O", "Zn", "O", "Zn", "O", "Zn", "O", "Zn", "O", "Zn", "O", "Zn", "O", "Zn", "O", "Zn", "O", "Zn", "O", "Zn", "O", "Zn", "O", "Zn", "O", "Zn", "O", "Zn", "O", "Zn", "O", "Zn", "O", "Zn", "O", "Zn", "O", "Zn", "O", "Zn", "O", "Zn", "O", "Zn", "O", "Zn", "O", "Zn", "O", "Zn", "O", "Zn", "O", "Zn", "O", "Zn", "O", "Zn", "O", "Zn", "O", "Zn", "O", "Zn", "Zn", "Zn", "Zn", "O", "O", "O", "O", "Zn", "Zn", "O", "O", "Zn", "O", "Zn", "O", "Zn", "O", "Zn", "O", "Zn", "Zn", "O", "O", "Zn", "O", "Zn", "Zn", "O", "O", "Zn", "O", "O", "V", "Zn", "O", "O", "Zn", "O", "Zn", "Zn", "V", "V", "V", "V", "V", "V", "Ni", "Ni", "Ni", "Ni", "Ni", "Ni", "Ni", "Ni", "Ni", "Ni", "V", "V", "V", "V", "V", "Ni", "Ni", "Ni", "Ni", "Ni", "Ni", "Ni", "Ni", "Ni", "Ni", "V", "V", "V", "V", "V", "Ni", "Ni", "Ni", "Ni", "Ni", "Ni", "Ni", "Ni", "Ni", "Ni", "V", "V", "V", "V", "V", "Ni", "Ni", "Ni", "Ni", "Ni"], "cartesian_positions_angstrom": [[1.65, 0.951, -16.633], [4.196, 9.16, -16.588], [0.038, 7.351, -16.517], [2.745, 5.135, -16.519], [5.453, 3.136, -16.518], [3.128, 2.774, -15.886], [4.153, 6.945, -15.739], [0.364, 4.947, -15.626], [5.896, 1.02, -15.484], [1.595, 9.126, -15.486], [3.509, 0.335, -15.107], [1.852, 6.719, -14.91], [4.542, 4.726, -14.829], [5.827, 9.23, -14.64], [1.672, 1.688, -14.392], [5.909, 6.918, -14.197], [2.228, 4.238, -14.202], [6.364, 3.2, -13.902], [3.399, 8.404, -13.932], [4.014, 2.311, -13.848], [3.483, 6.045, -13.11], [6.099, 0.651, -13.186], [0.151, 5.361, -12.867], [3.048, 0.121, -12.953], [1.287, 8.132, -12.783], [5.11, 8.271, -12.301], [1.77, 2.842, -12.276], [1.808, 5.738, -12.083], [1.344, 0.413, -12.222], [4.958, 5.541, -11.931], [4.954, 3.295, -12.018], [4.618, 0.385, -12.02], [1.579, 8.411, -10.493], [1.65, 3.176, -10.33], [4.899, 8.412, -10.332], [1.674, 5.156, -10.186], [1.532, 10.344, -10.27], [4.852, 3.267, -10.098], [4.808, 10.372, -10.102], [4.882, 5.252, -9.961], [3.18, 7.852, -9.5], [0.064, 7.816, -9.406], [3.138, 0.571, -9.337], [0.095, 5.837, -9.262], [3.218, 5.878, -9.261], [6.449, 0.603, -9.326], [3.217, 2.54, -9.311], [0.045, 2.575, -9.335], [3.232, 8.438, -7.567], [0.007, 8.448, -7.522], [3.226, 3.226, -7.46], [0.018, 3.217, -7.466], [3.207, 10.406, -7.444], [3.232, 5.206, -7.399], [0.03, 5.194, -7.39], [6.469, 10.42, -7.438], [4.836, 0.614, -6.551], [4.87, 5.85, -6.531], [1.604, 0.61, -6.524], [1.631, 5.86, -6.494], [4.848, 7.833, -6.588], [1.629, 7.837, -6.566], [4.86, 2.597, -6.543], [1.622, 2.586, -6.512], [4.857, -0.005, -4.665], [4.857, 8.464, -4.706], [4.858, 5.228, -4.655], [4.859, 3.246, -4.681], [1.619, -0.009, -4.648], [1.621, 8.466, -4.692], [1.62, 5.224, -4.636], [1.619, 3.247, -4.664], [3.239, 7.846, -3.74], [3.239, 5.866, -3.74], [3.239, 2.62, -3.74], [3.239, 0.64, -3.74], [6.478, 7.846, -3.74], [6.478, 5.866, -3.74], [6.478, 2.62, -3.74], [6.478, 0.64, -3.74], [6.478, 0.008, -1.87], [6.478, 8.479, -1.87], [6.478, 5.233, -1.87], [6.478, 3.253, -1.87], [3.239, 0.008, -1.87], [3.239, 8.479, -1.87], [3.239, 5.233, -1.87], [3.239, 3.253, -1.87], [4.858, 7.846, -0.935], [4.858, 5.866, -0.935], [4.858, 2.62, -0.935], [4.858, 0.64, -0.935], [1.619, 7.846, -0.935], [1.619, 5.866, -0.935], [1.619, 2.62, -0.935], [1.619, 0.64, -0.935], [1.619, 0.008, 0.935], [1.619, 8.479, 0.935], [1.619, 5.233, 0.935], [1.619, 3.253, 0.935], [4.858, 0.008, 0.935], [4.858, 8.479, 0.935], [4.858, 5.233, 0.935], [4.858, 3.253, 0.935], [6.478, 7.846, 1.87], [6.478, 5.866, 1.87], [6.478, 2.62, 1.87], [6.478, 0.64, 1.87], [3.239, 7.846, 1.87], [3.239, 5.866, 1.87], [3.239, 2.62, 1.87], [3.239, 0.64, 1.87], [3.239, 0.008, 3.74], [3.239, 8.479, 3.74], [3.239, 5.233, 3.74], [3.239, 3.253, 3.74], [6.478, 0.008, 3.74], [6.478, 8.479, 3.74], [6.478, 5.233, 3.74], [6.478, 3.253, 3.74], [1.618, 7.844, 4.666], [1.622, 5.866, 4.668], [1.619, 2.607, 4.637], [1.617, 0.63, 4.672], [4.86, 7.843, 4.67], [4.863, 5.859, 4.68], [4.856, 2.606, 4.658], [4.859, 0.626, 4.693], [1.595, 10.417, 6.519], [1.642, 5.228, 6.522], [4.904, 5.198, 6.533], [4.844, 10.441, 6.568], [1.579, 3.251, 6.495], [4.816, 3.218, 6.54], [4.864, 8.46, 6.548], [1.609, 8.44, 6.555], [6.465, 2.558, 7.4], [3.165, 2.576, 7.415], [3.281, 5.841, 7.453], [3.197, 0.603, 7.47], [3.244, 7.823, 7.46], [0.033, 5.849, 7.495], [6.466, 7.833, 7.498], [0.006, 0.582, 7.51], [3.305, 5.169, 9.278], [6.386, 3.228, 9.245], [3.088, 10.408, 9.337], [3.038, 3.221, 9.293], [0.192, 5.19, 9.33], [0.044, 10.412, 9.402], [3.244, 8.43, 9.34], [6.441, 8.415, 9.411], [4.726, 2.513, 9.96], [4.787, 0.559, 10.105], [1.628, 7.811, 10.274], [1.438, 2.667, 10.359], [1.786, 5.844, 10.302], [4.975, 5.714, 10.309], [4.832, 7.762, 10.312], [1.594, 0.695, 10.416], [4.372, 3.016, 11.846], [5.269, 4.847, 11.958], [4.77, 0.237, 11.986], [0.407, 3.659, 11.98], [1.649, 8.57, 12.086], [2.595, 5.412, 12.175], [4.326, 7.842, 12.21], [1.604, 0.457, 12.468], [0.75, 6.961, 13.109], [5.835, 2.463, 13.079], [3.024, 8.578, 13.252], [3.408, 2.848, 13.479], [4.77, 6.534, 13.577], [0.878, 4.352, 13.807], [6.078, 10.466, 14.139], [3.656, 0.4, 14.062], [1.292, 1.884, 14.523], [2.526, 6.198, 14.558], [4.935, 4.253, 14.609], [6.19, 8.285, 14.802], [1.659, 9.966, 15.157], [5.249, 1.899, 15.383], [3.878, 8.283, 15.458], [2.642, 3.894, 15.451], [0.069, 5.98, 15.437], [1.61, 7.838, 16.133], [0.325, 3.627, 16.128], [3.01, 1.595, 16.157], [4.228, 5.9, 16.223], [5.437, 9.983, 16.374], [0.643, 1.25, 16.926], [1.879, 5.58, 17.058], [4.445, 3.524, 17.034], [5.754, 7.614, 17.121], [3.07, 9.822, 17.152], [2.117, 3.177, 17.829], [4.64, 1.213, 17.906], [3.375, 7.464, 17.915], [6.015, 5.304, 17.856], [0.802, 9.423, 17.894], [4.915, 9.3, 18.726], [1.073, 7.178, 18.723], [6.275, 2.999, 18.554], [2.299, 0.936, 18.744], [3.679, 5.133, 18.668], [-0.024, 0.678, 19.5], [2.559, 9.108, 19.584], [1.364, 4.878, 19.508], [3.857, 2.842, 19.518], [5.24, 6.945, 19.516], [1.485, 2.571, 20.339], [4.049, 0.529, 20.396], [2.892, 6.747, 20.344], [5.489, 4.603, 20.277], [0.256, 8.82, 20.363], [4.406, 8.628, 21.103], [0.549, 6.508, 21.225], [5.642, 2.332, 21.073], [1.712, 0.269, 21.252], [3.14, 4.405, 21.203], [5.865, 0.059, 21.995], [2.036, 8.389, 22.002], [0.797, 4.282, 22.048], [3.193, 2.171, 22.061], [4.786, 6.269, 21.924]]}}], "notes_on_the_results": {"notes": ["at electron barriers under 0.37 eV the Fermi level is inside r²SCAN's own conduction band, whose electrons may hold the barrier up", "the search could add or remove atoms at the chemical potentials given, as if from a reservoir, and the interface energy includes what that gained; had the two crystals been their only source, with pure elements left over, the same cells would give 1.72 J/m², or less if those elements reacted in turn"]}, "run_times": ["structure search with the learned potential PET-MAD, 4 runs (106 to 225 atoms): 501 to 1,674 s each on 16 vCPUs (AMD EPYC).", "r²SCAN relaxation in our DFT code, 3 runs (191 to 225 atoms): 403 to 1,506 s each on 16 vCPUs (AMD EPYC, Intel Xeon).", "r²SCAN single point in our DFT code (191 atoms): 1,394 s on 16 vCPUs (AMD EPYC).", "r²SCAN single point in our DFT code (211 atoms): 431 s on 16 vCPUs (AMD EPYC).", "r²SCAN single point in our DFT code (225 atoms): 1,131 s on 60 vCPUs (Intel Xeon)."]}